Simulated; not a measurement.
{"formula": "NiMn5S8", "space_group": "F-43m", "property": "band gap", "method": {"name": "HSE06, without phonons or spin–orbit coupling", "program": "dft", "known_error": "In our tests HSE06 and r²SCAN disagreed on which magnets are half-metals, as on Co₂MnSi and Co₂FeSi, and we have no test of one spin's gap against measurement."}, "notes": ["HSE06 exaggerates a metal's splitting of the spins, and can make a half-metal of one that really has no such gap, or no moments.", "The calculation keeps the crystal's symmetry, so it could miss a gap that needs orbitals or charges to order, or atoms to pair.", "The remaining notes are on the crystal's structure and ground state.", "Without a U, r²SCAN can turn an insulating sulfide or selenide with moments into a metal, as r²SCAN did GaV₄S₈ in our tests, though most such metals had no gap in HSE06 either.", "r²SCAN can give a metal moments that are too large, or that the real one lacks, and can choose the wrong order.", "r²SCAN's large moments on Mn made several metals' volumes over 5% too large in our tests."], "caution": "Some of these results are doubtful; see the notes after them.", "structure": {"cell": {"a": 9.985}, "sites": [["Ni", "4a", 0, 0, 0], ["Mn", "4c", 0.25, 0.25, 0.25], ["Mn", "16e", 0.6253, 0.6253, 0.6253], ["S", "16e", 0.3841, 0.3841, 0.3841], ["S", "16e", 0.8702, 0.8702, 0.8702]], "relaxed_in": "r²SCAN", "starting_structure": "a calculated one from the Alexandria database"}, "values": {"band_gap_eV": 0.0, "gap_of_one_spin_eV": 1.88}, "ground_state": {"method": "r²SCAN", "program": "dft", "energy_above_hull_meV_per_atom": 22, "band_gap_eV": 0.0, "magnetic_order": "ferrimagnetic"}, "notes_on_the_results": {"notes": ["It is a half-metal in HSE06: the minority spin has a gap of 1.88 eV, with the Fermi level about 0.4 eV above the gap's lower edge.", "HSE06's state is the lower of two that were found with the d or f orbitals filled differently, by 7 meV per atom.", "In r²SCAN it is a half-metal too.", "The remaining notes are on the crystal's structure and ground state.", "The Mn ions lie on a symmetry axis and, by a rough count from the net moment, may have their d level partly filled, and no run started from a Jahn–Teller distortion that alternates from ion to ion. So r²SCAN could have missed a gap that needs such a distortion, or an order of the orbitals or charges."]}, "run_times": {"this_property": ["HSE06 single point with band energies (14 atoms, 4×4×4 k-mesh, bands at 3 k-points, spin-polarised): 2.8 min on 16 vCPUs (AMD EPYC).", "PBEsol+U single point (14 atoms, 2×2×2 k-mesh, spin-polarised): 7 s on 4 vCPUs (AMD EPYC).", "PBEsol+U search for the lowest filling of the orbitals (14 atoms, 2×2×2 k-mesh, spin-polarised, light settings): 2.2 min on 4 vCPUs (AMD EPYC).", "PBEsol+U single point, 3 runs (14 atoms, 2×2×2 k-mesh, spin-polarised): 7 to 8 s each on 4 vCPUs (AMD EPYC), summing to 22 s.", "HSE06 single point with band energies (14 atoms, 4×4×4 k-mesh, bands at 3 k-points, spin-polarised): 2.5 min on 16 vCPUs (AMD EPYC).", "Together these used 95 vCPU-minutes."]}}